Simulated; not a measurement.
{"series": "a molecule that takes the H off one passivated site (at H106, a dangling bond on Ge, backed by two Si and one Ge) in a stack of SiO₂ on relaxed Si₀.₂₅Ge₀.₇₅(001), by the molecule", "what_changes": "the molecule", "about": "These values are gathered from the members' own records, and the series may have further members that aren't given here. A pair of members is compared in the methods that have both. The methods disagree on it if two put it in opposite orders, each by more than any stated margin, and it's otherwise too close to tell if one is within that margin. Signs are counted likewise. A percentage is null where the mean size is within the margin. Agreement between methods doesn't show that they're right.", "quantities": [{"quantity": "the barrier from the start, in eV", "methods_and_checks": [{"for": ["HF"], "about": "Plane-wave PAW DFT, with waves that fade out about a cutoff of 510 eV and end at 561, the one k-point (¼, ¼, ¼) and 0.01 eV of Gaussian smearing. A learned potential proposed each route, and r²SCAN and HSE06 each relaxed its ends and its elastic band, unless a member's note says otherwise. The other hybrids are single points on HSE06's path, and the other functionals on r²SCAN's. Each member has its own lowest route, so the partner atoms can differ, as well as what the series changes. A route has a start and an end. Each is this route's own local minimum, with the reactants or the products side by side, and their lowest form can lie well under it. A site alone was relaxed once from the clean stack's structure, with no search for lower forms. Against 10 measured activation energies of H₂'s reaction with dangling bonds and of the H's loss, with zero-point terms, HSE06 was 0.35 eV off on average (16% of their size). That missed our marks, but beat predicting no change between like cases. The others' mean misses were: HISS 0.36 eV (17%), r²SCAN 0.39 eV (18%). At the Si and Ge of a channel, its barriers counted from H₂ in the gas were on average 0.33 eV too low (21%), and its energies to free an H atom 0.48 eV too high (18%). Some of the measured barriers count from H₂ dissolved in the oxide, which could move that first error by 0.1 eV (6%) either way. Those are all in Si, SiGe, SiC or SiO₂, and no other material's, passivant's or step's energy was checked. On SiO₂ on relaxed Si₀.₂₅Ge₀.₇₅(001): The alloy's order has two planes of pure Ge and two of half Ge in turn, which a trend with depth will follow."}, {"for": ["H₂", "H₂O"], "about": "Plane-wave PAW DFT, with waves that fade out about a cutoff of 510 eV and end at 561, the one k-point (¼, ¼, ¼) and 0.01 eV of Gaussian smearing. A learned potential proposed each route, and r²SCAN and HSE06 each relaxed its ends and its elastic band, unless a member's note says otherwise. The other hybrids are single points on HSE06's path, and the other functionals on r²SCAN's. Each member has its own lowest route, so the partner atoms can differ, as well as what the series changes. A route has a start and an end. Each is this route's own local minimum, with the reactants or the products side by side, and their lowest form can lie well under it. Against 10 measured activation energies of H₂'s reaction with dangling bonds and of the H's loss, with zero-point terms, HSE06 was 0.35 eV off on average (16% of their size). That missed our marks, but beat predicting no change between like cases. The others' mean misses were: HISS 0.36 eV (17%), r²SCAN 0.39 eV (18%). At the Si and Ge of a channel, its barriers counted from H₂ in the gas were on average 0.33 eV too low (21%), and its energies to free an H atom 0.48 eV too high (18%). Some of the measured barriers count from H₂ dissolved in the oxide, which could move that first error by 0.1 eV (6%) either way. Those are all in Si, SiGe, SiC or SiO₂, and no other material's, passivant's or step's energy was checked. On SiO₂ on relaxed Si₀.₂₅Ge₀.₇₅(001): The alloy's order has two planes of pure Ge and two of half Ge in turn, which a trend with depth will follow."}], "members": [{"member": "HF", "note": "In HSE06 and r²SCAN the program warned that an end may lie above its minimum, which would make the barrier from it too low.", "HSE06": 1.86, "HISS": 2.03, "r²SCAN": 1.75, "r²SCAN+rVV10": 1.74, "RPBE": 1.69}, {"member": "H₂", "note": "In r²SCAN another route's end, with the products placed otherwise, lies 0.21 eV under this one's, so the barrier from there is that much higher.", "HSE06": 3.02, "HISS": 3.24, "r²SCAN": 3.0, "r²SCAN+rVV10": 2.98, "RPBE": 2.95}, {"member": "H₂O", "note": "In r²SCAN the program warned that an end may lie above its minimum, which would make the barrier from it too low. In r²SCAN another route's start, with the reactants placed otherwise, lies 0.12 eV under this one's, so the barrier from there is that much higher. In r²SCAN another route's end, with the products placed otherwise, lies 0.76 eV under this one's, so the barrier from there is that much higher.", "HSE06": 1.85, "HISS": 2.12, "r²SCAN": 1.81, "r²SCAN+rVV10": 1.78, "RPBE": 1.58}], "agreement": {"margin": 0.05, "all methods": {"on_each_member's_sign": {"agree": 3, "disagree": 0}, "on_each_pair's_order": {"agree": 2, "disagree": 1}}, "HISS against HSE06": {"on_each_member's_sign": {"agree": 3, "disagree": 0}, "on_each_pair's_order": {"agree": 2, "disagree": 0, "too_close_to_tell": 1}, "mean_difference": 0.22, "mean_absolute_difference_as_percent_of_the_mean_size": 9.8, "mean_absolute_difference_in_changes_between_members_as_percent_of_their_mean_size": 8.5}, "r²SCAN against HSE06": {"on_each_member's_sign": {"agree": 3, "disagree": 0}, "on_each_pair's_order": {"agree": 2, "disagree": 0, "too_close_to_tell": 1}, "mean_difference": -0.0567, "mean_absolute_difference_as_percent_of_the_mean_size": 2.5, "mean_absolute_difference_in_changes_between_members_as_percent_of_their_mean_size": 7.7}, "r²SCAN+rVV10 against HSE06": {"on_each_member's_sign": {"agree": 3, "disagree": 0}, "on_each_pair's_order": {"agree": 2, "disagree": 0, "too_close_to_tell": 1}, "mean_difference": -0.0767, "mean_absolute_difference_as_percent_of_the_mean_size": 3.4, "mean_absolute_difference_in_changes_between_members_as_percent_of_their_mean_size": 6.8}, "RPBE against HSE06": {"on_each_member's_sign": {"agree": 3, "disagree": 0}, "on_each_pair's_order": {"agree": 2, "disagree": 0, "too_close_to_tell": 1}, "mean_difference": -0.17, "mean_absolute_difference_as_percent_of_the_mean_size": 7.6, "mean_absolute_difference_in_changes_between_members_as_percent_of_their_mean_size": 17.1}}}, {"quantity": "the reverse barrier, in eV", "methods_and_checks": [{"for": ["HF"], "about": "Plane-wave PAW DFT, with waves that fade out about a cutoff of 510 eV and end at 561, the one k-point (¼, ¼, ¼) and 0.01 eV of Gaussian smearing. A learned potential proposed each route, and r²SCAN and HSE06 each relaxed its ends and its elastic band, unless a member's note says otherwise. The other hybrids are single points on HSE06's path, and the other functionals on r²SCAN's. Each member has its own lowest route, so the partner atoms can differ, as well as what the series changes. A route has a start and an end. Each is this route's own local minimum, with the reactants or the products side by side, and their lowest form can lie well under it. A site alone was relaxed once from the clean stack's structure, with no search for lower forms. Against 10 measured activation energies of H₂'s reaction with dangling bonds and of the H's loss, with zero-point terms, HSE06 was 0.35 eV off on average (16% of their size). That missed our marks, but beat predicting no change between like cases. The others' mean misses were: HISS 0.36 eV (17%), r²SCAN 0.39 eV (18%). At the Si and Ge of a channel, its barriers counted from H₂ in the gas were on average 0.33 eV too low (21%), and its energies to free an H atom 0.48 eV too high (18%). Some of the measured barriers count from H₂ dissolved in the oxide, which could move that first error by 0.1 eV (6%) either way. Those are all in Si, SiGe, SiC or SiO₂, and no other material's, passivant's or step's energy was checked. On SiO₂ on relaxed Si₀.₂₅Ge₀.₇₅(001): The alloy's order has two planes of pure Ge and two of half Ge in turn, which a trend with depth will follow."}, {"for": ["H₂", "H₂O"], "about": "Plane-wave PAW DFT, with waves that fade out about a cutoff of 510 eV and end at 561, the one k-point (¼, ¼, ¼) and 0.01 eV of Gaussian smearing. A learned potential proposed each route, and r²SCAN and HSE06 each relaxed its ends and its elastic band, unless a member's note says otherwise. The other hybrids are single points on HSE06's path, and the other functionals on r²SCAN's. Each member has its own lowest route, so the partner atoms can differ, as well as what the series changes. A route has a start and an end. Each is this route's own local minimum, with the reactants or the products side by side, and their lowest form can lie well under it. Against 10 measured activation energies of H₂'s reaction with dangling bonds and of the H's loss, with zero-point terms, HSE06 was 0.35 eV off on average (16% of their size). That missed our marks, but beat predicting no change between like cases. The others' mean misses were: HISS 0.36 eV (17%), r²SCAN 0.39 eV (18%). At the Si and Ge of a channel, its barriers counted from H₂ in the gas were on average 0.33 eV too low (21%), and its energies to free an H atom 0.48 eV too high (18%). Some of the measured barriers count from H₂ dissolved in the oxide, which could move that first error by 0.1 eV (6%) either way. Those are all in Si, SiGe, SiC or SiO₂, and no other material's, passivant's or step's energy was checked. On SiO₂ on relaxed Si₀.₂₅Ge₀.₇₅(001): The alloy's order has two planes of pure Ge and two of half Ge in turn, which a trend with depth will follow."}], "members": [{"member": "HF", "note": "In HSE06 and r²SCAN the program warned that an end may lie above its minimum, which would make the barrier from it too low.", "HSE06": 0.97, "HISS": 1.08, "r²SCAN": 0.92, "r²SCAN+rVV10": 0.91, "RPBE": 0.88}, {"member": "H₂", "note": "In r²SCAN another route's end, with the products placed otherwise, lies 0.21 eV under this one's, so the barrier from there is that much higher.", "HSE06": 2.32, "HISS": 2.54, "r²SCAN": 2.27, "r²SCAN+rVV10": 2.26, "RPBE": 2.12}, {"member": "H₂O", "note": "In r²SCAN the program warned that an end may lie above its minimum, which would make the barrier from it too low. In r²SCAN another route's start, with the reactants placed otherwise, lies 0.12 eV under this one's, so the barrier from there is that much higher. In r²SCAN another route's end, with the products placed otherwise, lies 0.76 eV under this one's, so the barrier from there is that much higher.", "HSE06": 0.95, "HISS": 1.17, "r²SCAN": 0.97, "r²SCAN+rVV10": 0.95, "RPBE": 0.74}], "agreement": {"margin": 0.05, "all methods": {"on_each_member's_sign": {"agree": 3, "disagree": 0}, "on_each_pair's_order": {"agree": 2, "disagree": 1}}, "HISS against HSE06": {"on_each_member's_sign": {"agree": 3, "disagree": 0}, "on_each_pair's_order": {"agree": 2, "disagree": 0, "too_close_to_tell": 1}, "mean_difference": 0.183, "mean_absolute_difference_as_percent_of_the_mean_size": 13.0, "mean_absolute_difference_in_changes_between_members_as_percent_of_their_mean_size": 8.0}, "r²SCAN against HSE06": {"on_each_member's_sign": {"agree": 3, "disagree": 0}, "on_each_pair's_order": {"agree": 2, "disagree": 0, "too_close_to_tell": 1}, "mean_difference": -0.0267, "mean_absolute_difference_as_percent_of_the_mean_size": 2.8, "mean_absolute_difference_in_changes_between_members_as_percent_of_their_mean_size": 5.1}, "r²SCAN+rVV10 against HSE06": {"on_each_member's_sign": {"agree": 3, "disagree": 0}, "on_each_pair's_order": {"agree": 2, "disagree": 0, "too_close_to_tell": 1}, "mean_difference": -0.04, "mean_absolute_difference_as_percent_of_the_mean_size": 2.8, "mean_absolute_difference_in_changes_between_members_as_percent_of_their_mean_size": 4.4}, "RPBE against HSE06": {"on_each_member's_sign": {"agree": 3, "disagree": 0}, "on_each_pair's_order": {"agree": 2, "disagree": 0, "too_close_to_tell": 1}, "mean_difference": -0.167, "mean_absolute_difference_as_percent_of_the_mean_size": 11.8, "mean_absolute_difference_in_changes_between_members_as_percent_of_their_mean_size": 8.8}}}, {"quantity": "the reaction energy, in eV", "methods_and_checks": [{"for": ["HF"], "about": "Plane-wave PAW DFT, with waves that fade out about a cutoff of 510 eV and end at 561, the one k-point (¼, ¼, ¼) and 0.01 eV of Gaussian smearing. A learned potential proposed each route, and r²SCAN and HSE06 each relaxed its ends and its elastic band, unless a member's note says otherwise. The other hybrids are single points on HSE06's path, and the other functionals on r²SCAN's. Each member has its own lowest route, so the partner atoms can differ, as well as what the series changes. A route has a start and an end. Each is this route's own local minimum, with the reactants or the products side by side, and their lowest form can lie well under it. A site alone was relaxed once from the clean stack's structure, with no search for lower forms. Against 10 measured activation energies of H₂'s reaction with dangling bonds and of the H's loss, with zero-point terms, HSE06 was 0.35 eV off on average (16% of their size). That missed our marks, but beat predicting no change between like cases. The others' mean misses were: HISS 0.36 eV (17%), r²SCAN 0.39 eV (18%). At the Si and Ge of a channel, its barriers counted from H₂ in the gas were on average 0.33 eV too low (21%), and its energies to free an H atom 0.48 eV too high (18%). Some of the measured barriers count from H₂ dissolved in the oxide, which could move that first error by 0.1 eV (6%) either way. Those are all in Si, SiGe, SiC or SiO₂, and no other material's, passivant's or step's energy was checked. On SiO₂ on relaxed Si₀.₂₅Ge₀.₇₅(001): The alloy's order has two planes of pure Ge and two of half Ge in turn, which a trend with depth will follow."}, {"for": ["H₂", "H₂O"], "about": "Plane-wave PAW DFT, with waves that fade out about a cutoff of 510 eV and end at 561, the one k-point (¼, ¼, ¼) and 0.01 eV of Gaussian smearing. A learned potential proposed each route, and r²SCAN and HSE06 each relaxed its ends and its elastic band, unless a member's note says otherwise. The other hybrids are single points on HSE06's path, and the other functionals on r²SCAN's. Each member has its own lowest route, so the partner atoms can differ, as well as what the series changes. A route has a start and an end. Each is this route's own local minimum, with the reactants or the products side by side, and their lowest form can lie well under it. Against 10 measured activation energies of H₂'s reaction with dangling bonds and of the H's loss, with zero-point terms, HSE06 was 0.35 eV off on average (16% of their size). That missed our marks, but beat predicting no change between like cases. The others' mean misses were: HISS 0.36 eV (17%), r²SCAN 0.39 eV (18%). At the Si and Ge of a channel, its barriers counted from H₂ in the gas were on average 0.33 eV too low (21%), and its energies to free an H atom 0.48 eV too high (18%). Some of the measured barriers count from H₂ dissolved in the oxide, which could move that first error by 0.1 eV (6%) either way. Those are all in Si, SiGe, SiC or SiO₂, and no other material's, passivant's or step's energy was checked. On SiO₂ on relaxed Si₀.₂₅Ge₀.₇₅(001): The alloy's order has two planes of pure Ge and two of half Ge in turn, which a trend with depth will follow."}], "members": [{"member": "HF", "note": "In HSE06 and r²SCAN the program warned that an end may lie above its minimum, which would make the barrier from it too low.", "HSE06": 0.89, "HISS": 0.95, "r²SCAN": 0.83, "r²SCAN+rVV10": 0.83, "RPBE": 0.81}, {"member": "H₂", "note": "In r²SCAN another route's end, with the products placed otherwise, lies 0.21 eV under this one's, so the barrier from there is that much higher.", "HSE06": 0.7, "HISS": 0.69, "r²SCAN": 0.72, "r²SCAN+rVV10": 0.72, "RPBE": 0.83}, {"member": "H₂O", "note": "In r²SCAN the program warned that an end may lie above its minimum, which would make the barrier from it too low. In r²SCAN another route's start, with the reactants placed otherwise, lies 0.12 eV under this one's, so the barrier from there is that much higher. In r²SCAN another route's end, with the products placed otherwise, lies 0.76 eV under this one's, so the barrier from there is that much higher.", "HSE06": 0.9, "HISS": 0.95, "r²SCAN": 0.84, "r²SCAN+rVV10": 0.83, "RPBE": 0.83}], "agreement": {"margin": 0.05, "all methods": {"on_each_member's_sign": {"agree": 3, "disagree": 0}, "on_each_pair's_order": {"agree": 0, "disagree": 0, "too_close_to_tell": 3}}, "HISS against HSE06": {"on_each_member's_sign": {"agree": 3, "disagree": 0}, "on_each_pair's_order": {"agree": 2, "disagree": 0, "too_close_to_tell": 1}, "mean_difference": 0.0333, "mean_absolute_difference_as_percent_of_the_mean_size": 4.8, "mean_absolute_difference_in_changes_between_members_as_percent_of_their_mean_size": 35.0}, "r²SCAN against HSE06": {"on_each_member's_sign": {"agree": 3, "disagree": 0}, "on_each_pair's_order": {"agree": 2, "disagree": 0, "too_close_to_tell": 1}, "mean_difference": -0.0333, "mean_absolute_difference_as_percent_of_the_mean_size": 5.6, "mean_absolute_difference_in_changes_between_members_as_percent_of_their_mean_size": 40.0}, "r²SCAN+rVV10 against HSE06": {"on_each_member's_sign": {"agree": 3, "disagree": 0}, "on_each_pair's_order": {"agree": 2, "disagree": 0, "too_close_to_tell": 1}, "mean_difference": -0.0367, "mean_absolute_difference_as_percent_of_the_mean_size": 6.0, "mean_absolute_difference_in_changes_between_members_as_percent_of_their_mean_size": 45.0}, "RPBE against HSE06": {"on_each_member's_sign": {"agree": 3, "disagree": 0}, "on_each_pair's_order": {"agree": 0, "disagree": 0, "too_close_to_tell": 3}, "mean_difference": -0.00667, "mean_absolute_difference_as_percent_of_the_mean_size": 11.2, "mean_absolute_difference_in_changes_between_members_as_percent_of_their_mean_size": 105.0}}}, {"quantity": "the top's height over the separated reactants, with the site neutral, any molecule in the gas and any carrier at the band edge of Si₀.₂₅Ge₀.₇₅, in eV", "methods_and_checks": [{"for": ["HF"], "about": "Plane-wave PAW DFT, with waves that fade out about a cutoff of 510 eV and end at 561, the one k-point (¼, ¼, ¼) and 0.01 eV of Gaussian smearing. A learned potential proposed each route, and r²SCAN and HSE06 each relaxed its ends and its elastic band, unless a member's note says otherwise. The other hybrids are single points on HSE06's path, and the other functionals on r²SCAN's. Each member has its own lowest route, so the partner atoms can differ, as well as what the series changes. A route has a start and an end. Each is this route's own local minimum, with the reactants or the products side by side, and their lowest form can lie well under it. A site alone was relaxed once from the clean stack's structure, with no search for lower forms. Against 10 measured activation energies of H₂'s reaction with dangling bonds and of the H's loss, with zero-point terms, HSE06 was 0.35 eV off on average (16% of their size). That missed our marks, but beat predicting no change between like cases. The others' mean misses were: HISS 0.36 eV (17%), r²SCAN 0.39 eV (18%). At the Si and Ge of a channel, its barriers counted from H₂ in the gas were on average 0.33 eV too low (21%), and its energies to free an H atom 0.48 eV too high (18%). Some of the measured barriers count from H₂ dissolved in the oxide, which could move that first error by 0.1 eV (6%) either way. Those are all in Si, SiGe, SiC or SiO₂, and no other material's, passivant's or step's energy was checked. On SiO₂ on relaxed Si₀.₂₅Ge₀.₇₅(001): The alloy's order has two planes of pure Ge and two of half Ge in turn, which a trend with depth will follow."}, {"for": ["H₂", "H₂O"], "about": "Plane-wave PAW DFT, with waves that fade out about a cutoff of 510 eV and end at 561, the one k-point (¼, ¼, ¼) and 0.01 eV of Gaussian smearing. A learned potential proposed each route, and r²SCAN and HSE06 each relaxed its ends and its elastic band, unless a member's note says otherwise. The other hybrids are single points on HSE06's path, and the other functionals on r²SCAN's. Each member has its own lowest route, so the partner atoms can differ, as well as what the series changes. A route has a start and an end. Each is this route's own local minimum, with the reactants or the products side by side, and their lowest form can lie well under it. Against 10 measured activation energies of H₂'s reaction with dangling bonds and of the H's loss, with zero-point terms, HSE06 was 0.35 eV off on average (16% of their size). That missed our marks, but beat predicting no change between like cases. The others' mean misses were: HISS 0.36 eV (17%), r²SCAN 0.39 eV (18%). At the Si and Ge of a channel, its barriers counted from H₂ in the gas were on average 0.33 eV too low (21%), and its energies to free an H atom 0.48 eV too high (18%). Some of the measured barriers count from H₂ dissolved in the oxide, which could move that first error by 0.1 eV (6%) either way. Those are all in Si, SiGe, SiC or SiO₂, and no other material's, passivant's or step's energy was checked. On SiO₂ on relaxed Si₀.₂₅Ge₀.₇₅(001): The alloy's order has two planes of pure Ge and two of half Ge in turn, which a trend with depth will follow."}], "members": [{"member": "HF", "note": "In HSE06 and r²SCAN the program warned that an end may lie above its minimum, which would make the barrier from it too low.", "HSE06": 1.76, "HISS": 1.88, "r²SCAN": 1.49, "r²SCAN+rVV10": 1.33, "RPBE": 1.84}, {"member": "H₂", "note": "In r²SCAN another route's end, with the products placed otherwise, lies 0.21 eV under this one's, so the barrier from there is that much higher.", "HSE06": 3.07, "HISS": 3.26, "r²SCAN": 2.99, "r²SCAN+rVV10": 2.88, "RPBE": 3.14}, {"member": "H₂O", "note": "In r²SCAN the program warned that an end may lie above its minimum, which would make the barrier from it too low. In r²SCAN another route's start, with the reactants placed otherwise, lies 0.12 eV under this one's, so the barrier from there is that much higher. In r²SCAN another route's end, with the products placed otherwise, lies 0.76 eV under this one's, so the barrier from there is that much higher.", "HSE06": 1.85, "HISS": 2.06, "r²SCAN": 1.62, "r²SCAN+rVV10": 1.39, "RPBE": 1.95}], "agreement": {"margin": 0.05, "all methods": {"on_each_member's_sign": {"agree": 3, "disagree": 0}, "on_each_pair's_order": {"agree": 3, "disagree": 0}}, "HISS against HSE06": {"on_each_member's_sign": {"agree": 3, "disagree": 0}, "on_each_pair's_order": {"agree": 3, "disagree": 0}, "mean_difference": 0.173, "mean_absolute_difference_as_percent_of_the_mean_size": 7.8, "mean_absolute_difference_in_changes_between_members_as_percent_of_their_mean_size": 6.9}, "r²SCAN against HSE06": {"on_each_member's_sign": {"agree": 3, "disagree": 0}, "on_each_pair's_order": {"agree": 3, "disagree": 0}, "mean_difference": -0.193, "mean_absolute_difference_as_percent_of_the_mean_size": 8.7, "mean_absolute_difference_in_changes_between_members_as_percent_of_their_mean_size": 14.5}, "r²SCAN+rVV10 against HSE06": {"on_each_member's_sign": {"agree": 3, "disagree": 0}, "on_each_pair's_order": {"agree": 3, "disagree": 0}, "mean_difference": -0.36, "mean_absolute_difference_as_percent_of_the_mean_size": 16.2, "mean_absolute_difference_in_changes_between_members_as_percent_of_their_mean_size": 20.6}, "RPBE against HSE06": {"on_each_member's_sign": {"agree": 3, "disagree": 0}, "on_each_pair's_order": {"agree": 3, "disagree": 0}, "mean_difference": 0.0833, "mean_absolute_difference_as_percent_of_the_mean_size": 3.7, "mean_absolute_difference_in_changes_between_members_as_percent_of_their_mean_size": 2.3}}}]}